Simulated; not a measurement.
{"formula": "Ti2CuAu2", "space_group": "C2/m", "property": "relaxed structure and formation energy", "method": {"name": "r²SCAN", "program": "our DFT code", "known_error": "On alloys and other crystals with few anions or none in our tests, it missed measured formation enthalpies by 0.05 eV per atom and volumes by 1.5% on average. Its competing phases and elements may have used any of our builds. Put on one zero, their energies agreed within 0.13 meV per atom in nine of ten, but about one magnetic run in fifty ended in another state."}, "notes": ["A learned potential took the relaxation's first steps, and DFT finished it. No distortion of lower symmetry was looked for, except any that an order of spins or orbitals brings, so the crystal may be unstable against one.", "The values with spin–orbit coupling rest on a further run, with no atom moved and the spins started along c. All the others leave it out. In our tests on six compounds, our DFT code and VASP differed by 0.01 eV per atom on average in the coupling's effect on the formation energy.", "The hull is built from a list of measured and predicted phases of these elements, in the same method. Most of those were relaxed by a learned potential and then loosely by DFT, which in a few left the potential's cell as it was.", "In our tests the cohesive energies of 22 transition metals missed by 0.4 eV per atom on average, and a compound carries its elements' errors in proportion.", "The states at the Fermi level are averaged over about 0.1 eV.", "A label such as Ti1 counts that element's sites, in the structure's order.", "The formation energy is relative to ω-Ti (lower in r²SCAN than its usual form), fcc Cu and fcc Au.", "Our list of phases has no other structure of this formula, so none was compared.", "r²SCAN can give a metal moments that are too large, or that the real one lacks, and can choose the wrong order."], "structure": {"cell": {"a": 9.109, "b": 3.11, "c": 11.366, "beta": 99.29}, "sites": [["Ti", "4i", 0.0534, 0, 0.3511], ["Ti", "4i", 0.1479, 0, 0.0642], ["Cu", "4i", 0.2526, 0, 0.7469], ["Au", "4i", 0.3492, 0, 0.4408], ["Au", "4i", 0.4419, 0, 0.1534]], "relaxed_in": "r²SCAN", "before_relaxation": {"source": "a calculated one from the Alexandria database", "space_group": "C2/m", "cell": {"a": 9.167, "b": 3.148, "c": 11.384, "beta": 98.61}, "sites": [["Ti", "4i", 0.0553, 0, 0.3509], ["Ti", "4i", 0.1531, 0, 0.0608], ["Cu", "4i", 0.2505, 0, 0.7489], ["Au", "4i", 0.3501, 0, 0.4407], ["Au", "4i", 0.4479, 0, 0.1539]]}}, "values": {"formation_energy_eV_per_atom": -0.338, "energy_above_hull_meV_per_atom": 44, "cohesive_energy_eV_per_atom": 4.36, "band_gap_eV": 0.0, "states_at_fermi_level_per_eV_per_atom": 0.51, "unenhanced_sommerfeld_coefficient_mJ_per_K2_per_mol_of_atoms": 1.2, "density_g_per_cm3": 11.56, "volume_Å3_per_atom": 15.89, "magnetic_order": "antiferromagnetic", "kind_of_order_is_decided_in_this_method": true, "net_moment_μB_per_formula_unit": 0.0, "formation_energy_with_spin_orbit_eV_per_atom": -0.367, "band_gap_with_spin_orbit_eV": 0.0, "states_at_fermi_level_with_spin_orbit_per_eV_per_atom": 0.52, "dimensions_of_bonding": 3, "is_polar": false, "nearest_neighbours_Å": {"Cu–Au": 2.68, "Ti–Cu": 2.69, "Ti–Au": 2.71}, "neighbours": {"Ti1": "7 Au at 2.72 to 2.85 Å, 3 Cu (2 at 2.72 and 1 at 2.83 Å) and 2 Ti at 3.11 Å", "Ti2": "2 Cu at 2.69 Å, 5 Au (1 at 2.71, 2 at 2.75 and 2 at 2.92 Å) and 5 Ti (1 at 2.85, 2 at 2.98 and 2 at 3.11 Å)", "Cu": "5 Au (2 at 2.68, 2 at 2.74 and 1 at 2.83 Å), 5 Ti (2 at 2.69, 2 at 2.72 and 1 at 2.83 Å) and 2 Cu at 3.11 Å [cuboctahedron]", "Au1": "2 Cu at 2.68 Å, 5 Ti (1 at 2.72, 2 at 2.74 and 2 at 2.85 Å) and 5 Au (1 at 2.86, 2 at 2.88 and 2 at 3.11 Å)", "Au2": "7 Ti at 2.71 to 2.92 Å, 3 Cu (2 at 2.74 and 1 at 2.83 Å) and 2 Au at 3.11 Å"}, "lowest_mixture_of_other_formulas": [{"formula": "TiAu", "space_group": "Pmma", "share_of_atoms": 0.8, "formation_energy_eV_per_atom": -0.478, "structure_is_from": "the Materials Project"}, {"formula": "Cu", "share_of_atoms": 0.2}], "energy_above_that_mixture_meV_per_atom": 44}, "run_times": {"relaxation_and_ground_state": ["The learned potential PET-MAD, first guess at the structure, which DFT may not use (10 atoms): 16 s on 4 vCPUs (Intel Xeon).", "Our DFT code, r²SCAN single point, 2 runs (10 atoms): 14 s (324 k-points, light settings) and 22 s (80 k-points, spin-polarised) on 4 vCPUs (AMD EPYC).", "Our DFT code, r²SCAN single point, 19 runs (spin-polarised): from 11 s (10 atoms, 324 k-points, light settings) to 47 s (20 atoms, 162 k-points, light settings) on 16 vCPUs (AMD EPYC), summing to 8.9 min.", "Our DFT code, r²SCAN relaxation, 2 runs (spin-polarised): 26 s (10 atoms, 240 k-points, 6 steps) and 48 s (20 atoms, 120 k-points, 5 steps) on 16 vCPUs (AMD EPYC).", "Our DFT code, r²SCAN single point, 10 runs (spin-polarised, light settings): from 1.7 min (20 atoms, 162 k-points) to 3.6 min (10 atoms, 324 k-points) on 16 vCPUs (AMD EPYC), summing to 25 min.", "Our DFT code, r²SCAN single point with band energies (20 atoms, 324 k-points, bands at 222 k-points, spin-polarised): 91 s on 16 vCPUs (AMD EPYC).", "Our DFT code, r²SCAN single point with density of states (20 atoms, 72 k-points, 576-point k-mesh for the density of states, spin-polarised): 38 s on 16 vCPUs (AMD EPYC).", "Our DFT code, r²SCAN+SOC single point with density of states (20 atoms, 72 k-points, 576-point k-mesh for the density of states): 3.1 min on 16 vCPUs (AMD EPYC).", "Together these used 11 vCPU-hours."]}}